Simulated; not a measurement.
{"formula": "Li3NbO4", "space_group": "Pmn2_1", "property": "Seebeck coefficient against doping and temperature", "of": {"carriers": "electrons"}, "method": {"name": "Boltzmann equation at a constant relaxation time, on HSE06's bands with spin–orbit coupling, as our own script fitted them to its levels and r²SCAN's", "program": "The DFT code and BoltzTraP2 26.3.1", "known_error": "In our only tests with gaps over 1 eV in r²SCAN, on three oxides and TiCoSb, whose gaps reach 2.2 eV, it fell short of all 14 measured coefficients, typically by a third."}, "notes": ["BoltzTraP2 interpolated the bands from 92 k-points that symmetry leaves distinct, and misses further points near the edges by about 2 meV.", "Each mass is that of one parabolic band with as many electrons and the same conductivity or Seebeck coefficient.", "The values without an axis are for grains of all orientations side by side.", "While one sign of carrier conducts, the coefficient depends on how the relaxation time changes with energy, and not on its length. The second set of values has scattering in proportion to the density of states, which in doped crystals missed measurements by more, nearly always falling short, and sometimes had the wrong sign.", "Doping only moves the Fermi level in the static crystal's bands, which is crude at 10²¹ per cm³. Phonon drag and polarons are left out, and whether the crystal can be so doped or so heated isn't calculated.", "The remaining notes are on the crystal's structure and ground state.", "In a wide-gap oxide of Ti, V, Nb, Ta, Mo or W, the gap in r²SCAN is typically 0 to 15% below the measured edge of absorption, by our tests."], "caution": "Some of these results are doubtful; see the notes after them.", "values": {"net_doping_per_cm3": [1e+18, 1e+19, 1e+20, 1e+21], "seebeck_coefficient_microvolt_per_K": {"300 K": [-728, -530, -333, -150], "600 K": [-811, -612, -414, -220], "900 K": [-851, -652, -454, -257]}, "seebeck_coefficient_with_scattering_by_density_of_states_microvolt_per_K": {"300 K": [-671, -473, -277, -98], "600 K": [-758, -560, -362, -169], "900 K": [-828, -630, -432, -240]}, "seebeck_coefficient_by_axis_microvolt_per_K": {"a": {"300 K": [-714, -516, -321, -148], "600 K": [-808, -610, -412, -220], "900 K": [-858, -660, -462, -266]}, "b": {"300 K": [-711, -513, -315, -122], "600 K": [-775, -576, -378, -180], "900 K": [-815, -617, -419, -220]}, "c": {"300 K": [-742, -544, -347, -165], "600 K": [-827, -628, -430, -236], "900 K": [-861, -663, -465, -266]}}, "conductivity_over_relaxation_time_1e18_per_ohm_m_s": {"300 K": [0.0051, 0.051, 0.5, 4.5], "600 K": [0.0033, 0.033, 0.33, 3.0], "900 K": [0.0022, 0.022, 0.22, 2.1]}, "conductivity_over_relaxation_time_by_axis_1e18_per_ohm_m_s": {"a": {"300 K": [0.0021, 0.02, 0.2, 1.7], "600 K": [0.0013, 0.013, 0.12, 1.1], "900 K": [0.00084, 0.0084, 0.084, 0.79]}, "b": {"300 K": [0.005, 0.05, 0.49, 4.1], "600 K": [0.0026, 0.026, 0.26, 2.2], "900 K": [0.0015, 0.015, 0.14, 1.3]}, "c": {"300 K": [0.0082, 0.082, 0.81, 7.6], "600 K": [0.0061, 0.061, 0.6, 5.7], "900 K": [0.0043, 0.043, 0.43, 4.1]}}, "fermi_level_above_the_conduction_band_bottom_eV": {"300 K": [-0.16, -0.1, -0.04, 0.04], "600 K": [-0.38, -0.26, -0.14, -0.02], "900 K": [-0.63, -0.45, -0.27, -0.09]}, "conductivity_mass_in_electron_masses": {"300 K": [5.5, 5.6, 5.6, 6.3], "600 K": [8.5, 8.5, 8.6, 9.3], "900 K": [13, 13, 13, 14]}, "seebeck_mass_in_electron_masses": {"300 K": [6.2, 6.2, 6.2, 6.1], "600 K": [5.8, 5.8, 5.8, 5.7], "900 K": [5.3, 5.3, 5.3, 5.2]}, "highest_power_factor_over_relaxation_time_1e10_W_per_m_K2_s": {"300 K": 10, "600 K": 15, "900 K": 14}, "doping_at_that_power_factor_per_cm3": {"300 K": 8e+20, "600 K": 1e+21, "900 K": 1e+21}, "seebeck_coefficient_at_that_power_factor_microvolt_per_K": {"300 K": -164, "600 K": -220, "900 K": -257}, "gap_of_these_bands_eV": 6.93}, "structure": {"cell": {"a": 6.506, "b": 5.604, "c": 4.895}, "sites": [["Li", "2a", 0, 0.1857, 0], ["Li", "4b", 0.2459, 0.3394, 0.4987], ["Nb", "2a", 0, 0.8365, 0.5058], ["O", "2a", 0, 0.1538, 0.3986], ["O", "2a", 0, 0.8344, 0.8854], ["O", "4b", 0.2355, 0.6757, 0.3977]], "relaxed_in": "r²SCAN", "starting_structure": "a calculated one from the Open Quantum Materials Database"}, "ground_state": {"method": "r²SCAN", "program": "dft", "energy_above_hull_meV_per_atom": 21, "magnetic_order": "none"}, "notes_on_the_results": {"notes": ["The electrons are so heavy that they may hop rather than move in bands, which the calculation assumes.", "The bands are r²SCAN's, corrected by a fit to HSE06's own levels at 48 k-points. Near the edges the fit misses a point that is left out of it by about 1 meV, on average.", "The bands have a gap of 6.93 eV, against a gap of 5.78 eV in r²SCAN with spin–orbit coupling.", "Within 0.3 eV of their bottom, the conduction bands have minima at a point near k = (0.3, 0, 0) (2 valleys), at the zone-boundary point k = (0.5, 0, 0) (one valley, 0.04 eV higher), at a point near k = (0.18, 0, 0) (2 valleys, in one spin–orbit branch, 0.16 eV higher), at a point near k = (0.22, 0, 0) (2 valleys, in one spin–orbit branch, 0.19 eV higher) and further off at other points. Here k is in the reciprocal axes of the conventional cell. Valleys with a barrier of under 15 meV between them count as one. Where the coupling parts the spins, a valley that is named for a point may lie beside it.", "The highest power factor is sought among the dopings of 10¹⁷ to 10²¹ per cm³ that give the coefficient the carriers' own sign, and leave the Fermi level within 0.5 eV of the gap. At 600 and 900 K it is still rising at one of those limits.", "The remaining notes are on the crystal's structure and ground state.", "The crystal lies 21 meV per atom above another structure of this formula, a measured one (COD 2009724) in space group I-43m."]}, "run_times": {"this_property": ["r²SCAN+SOC single point with band energies, 4 runs (16 atoms, 48 k-points): from 8 s (bands at 10 k-points) to 19 s (bands at 66 k-points) on 16 vCPUs (AMD EPYC), summing to 54 s.", "Gaussian-process model of a hybrid's correction to the bands, 3 runs: 1 to 3 s each on 4 vCPUs (Intel Xeon), summing to 6 s.", "HSE06+SOC single point with band energies, 2 runs (16 atoms, 24 k-points, light settings): 93 s (bands at 17 k-points) and 97 s (bands at 21 k-points) on 16 vCPUs (AMD EPYC).", "BoltzTraP2, band interpolation and Boltzmann transport (16 atoms, 40 bands, 92 irreducible k-points): 12 s on 4 vCPUs (Intel Xeon).", "BoltzTraP2, band interpolation and search for valleys (16 atoms, 40 bands, 92 irreducible k-points): 3 s on 4 vCPUs (Intel Xeon).", "Together these used 66 vCPU-minutes."]}}